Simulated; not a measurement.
{"formula": "Mg3Pt4Sn", "space_group": "I4/mmm", "property": "optical response and colour of a metal", "method": {"name": "r²SCAN", "program": "dft", "known_error": "In our tests on 21 metals, its reflectance near 633 nm missed the measured one by 4 percentage points in the median, but by 19 to 28 in copper, TiN and AuAl₂, and in an earlier test by 38 in VN."}, "notes": ["The spectrum is that of independent particles, without local fields or spin–orbit coupling. The free electrons' damping isn't calculated, but taken as 0.1 eV. The transitions between bands are smeared by 0.1 eV, and their lifetimes, which would smooth peaks and dips, are left out.", "A reflectance is a flat surface's at normal incidence, and the colour is that of its mirror reflection in daylight. They and ε are means over polarisations. The film is free-standing and has that mean ε, and the sunlight is AM1.5G. The sphere is far smaller than the wavelength, and a value for a range is a mean over photon energy. The dip is the lowest clear local minimum from 390 to 750 nm, and its place is only rough.", "The lowest plasmon is taken as the first energy at which ε₁ rises through zero with an ε₂ under 2, or under 5 if that zero is sharp. The strongest peak of energy loss can lie far higher. Over 8 eV ε₁ often grazes zero, so the plasmon can be many eV wide, and another zero could have counted. Its energy hasn't been tested against measurement."], "structure": {"cell": {"a": 4.178, "c": 14.731}, "sites": [["Mg", "2a", 0, 0, 0], ["Mg", "4e", 0, 0, 0.2485], ["Pt", "8g", 0, 0.5, 0.1257], ["Sn", "2b", 0, 0, 0.5]], "relaxed_in": "r²SCAN", "starting_structure": "a calculated one from the Alexandria database"}, "values": {"unscreened_plasma_energy_of_free_electrons_eV": 5.73, "least_unscreened_plasma_energy_over_polarisations_eV": 5.12, "polarisation_of_plasmon_and_onset": "along c", "lowest_plasmon_eV": 17.25, "interband_onset_eV": null, "reflectance_percent": {"450 nm": 51, "550 nm": 51, "633 nm": 61, "650 nm": 61}, "permittivity_at_633_nm": {"ε1": -4.9, "ε2": 15}, "dip_in_reflectance": {"wavelength_nm": 470, "reflectance_percent": 51}, "interband_ε2": {"0.5 eV": 76, "0.75 eV": 36, "1 eV": 23, "1.25 eV": 17, "1.5 eV": 15, "2 eV": 14, "3 eV": 14, "5 eV": 6.4}, "plasmonic_quality_−ε1/ε2_at_633_nm": 0.33, "colour_CIELAB": {"L*": 78, "a*": 4, "b*": 2, "C*": 5}, "sunlight_absorbed_by_an_opaque_piece_percent": 35, "daylight_through_a_10_nm_film_percent": 30, "width_of_hyperbolic_range_eV": 0.0, "absorption_of_a_small_sphere_in_water_um2_per_um3": {"400 to 700 nm": 18, "700 to 1350 nm": 5.2}, "mean_interband_ε2_from_800_to_2500_nm": 29}, "ground_state": {"method": "r²SCAN", "program": "dft", "energy_above_hull_meV_per_atom": 47, "magnetic_order": "none"}, "notes_on_the_results": {"notes": ["The free electrons' plasma energy is 5.73 eV (5.1 across c and 6.8 along c). The plasmon is given for light polarised along c, where the crystal conducts best. That polarisation's ε₁ first rises through zero at 4.75 eV, but with an ε₂ of 5.6 that is too damped to count as a plasmon. The lowest zero that is sharp, or has little loss, is the plasmon at 17.25 eV.", "For light polarised along c, the ε₂ of the transitions between bands is already over 1 at 0.3 eV, the lowest energy that is looked at, so no onset is given. A clear window, in which it stays under 1 just above the plasmon, is looked for only where the plasmon lies under 5 eV.", "At 633 nm, by axis, ε is −2.1 + 19i across c and −11 + 7.9i along c. Depending on the polarisation, it reflects 55% across c and 72% along c, a contrast of 17 points.", "The absorption of a small sphere of it in water has no strong, clear peak between 0.5 and 5 eV, but rises to 71 μm² per μm³ by 5 eV. The sphere's plasmon needs ε₁ near −3.5 and a small ε₂.", "From 2.57 eV to 2.89 eV, ε₁ is negative for one polarisation and positive for another, and that is the widest of several such stretches. But to count as hyperbolic it has to be larger in size than ε₂ in both, and no such range is 0.05 eV wide. Within that stretch it comes nearest at 2.72 eV, where ε is 1.5 + 14i across c and −7.2 + 12i along c."]}, "run_times": {"this_property": ["r²SCAN single point with independent-particle optics (8 atoms, 512 k-points, 118 bands, k·p interpolation between the k-points): 81 s on 4 vCPUs (AMD EPYC)."]}}